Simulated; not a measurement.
{"formula": "Mg3TeO6", "space_group": "R-3", "property": "vacancy", "of": {"defect": "Mg vacancy", "charge": 0}, "method": {"name": "r²SCAN supercell, relaxed in a fixed cell", "program": "dft", "known_error": "In 25 pure metals the vacancy's energy was 0.3 eV from the measured one on average and up to 1.1 eV off, and five vacancies other than O's in compounds with a gap were 0.2 to 1.1 eV too low; no alloy or metallic compound was checked, and of magnetic compounds only two oxides, whose O vacancies were 0.3 and 0.9 eV too high."}, "notes": ["It is in a supercell of 80 atoms that repeats every 10.3 Å.", "In the compound the chemical potential of Mg is at most its element's, and wherever it is lower, the vacancy costs less by as much.", "Only the neutral defect was calculated, though in a crystal with a gap a charged one may cost less.", "The values leave out spin–orbit coupling.", "The remaining notes are on the crystal's structure and ground state.", "The gap in r²SCAN is typically 20 to 30% too narrow, by our tests."], "caution": "Some of these results are doubtful; see the notes after them.", "values": {"formation_energy_with_its_atom_put_in_its_element_eV": 9.93, "the_same_with_no_atom_moved_eV": 10.42, "element_as": "hcp Mg (space group P6_3/mmc)", "change_of_net_moment_muB": 2.0}, "structure": {"cell": {"a": 8.6, "c": 10.323}, "sites": [["Mg", "18f", 0.0404, 0.2654, 0.2111], ["Te", "3a", 0, 0, 0], ["Te", "3b", 0, 0, 0.5], ["O", "18f", 0.025, 0.1857, 0.8844], ["O", "18f", 0.0291, 0.2017, 0.4006]], "relaxed_in": "r²SCAN", "starting_structure": "a calculated one from the Materials Project"}, "ground_state": {"method": "r²SCAN", "program": "dft", "energy_above_hull_meV_per_atom": 0, "magnetic_order": "none"}, "notes_on_the_results": {"notes": ["Relaxing moves the nearest atoms: 6 O by 0.04 to 0.21 Å outwards.", "The crystal's gap in r²SCAN is 3.99 eV, and the vacancy leaves 2.0 empty states in it, about 0.4 eV above the valence band. Its filled levels lie up to about 0.1 eV above the valence band.", "Many real oxides, nitrides and halides trap a hole on one or two anions beside a cation's vacancy, and a functional without exact exchange tends to spread it. So such a vacancy's empty levels may lie much deeper in the gap, and nothing here shows that it is a shallow acceptor.", "A learned potential (PET-OMat) gave DFT its first guess, and found no other low minimum by pushing the atoms around this vacancy. Four further starting structures for DFT had a new bond between two of the vacancy's anions. Those gave no clearly lower form. Also relaxed: the same site from a starting structure with bonded anions, 0.49 eV higher (its largest move is O's 0.97 Å, its shortest new contact is O–O at 1.50 Å and its highest filled level lies about 0.9 eV above the valence band); the same site from a starting structure with bonded anions, 0.99 eV higher (its largest move is O's 0.82 Å, its shortest new contact is O–O at 1.52 Å and its highest filled level lies about 0.5 eV above the valence band); the same site from a starting structure with bonded anions, 1.11 eV higher (its largest move is O's 1.26 Å, its shortest new contact is O–O at 1.56 Å and its highest filled level lies about 0.3 eV above the valence band); the same site from a starting structure with bonded anions, 1.22 eV higher.", "The remaining notes are on the crystal's structure and ground state.", "Learned potentials relaxed some other structures of this formula and put them higher, and DFT didn't calculate them, so one may still be lower."]}, "run_times": {"this_property": ["The learned potential PET-OMat, relaxations of a supercell with a vacancy (79 atoms, 1 defect position): 59 s on 16 vCPUs (Intel Xeon).", "r²SCAN relaxation in a fixed cell, 7 runs (2×2×2 k-mesh): from 26 s (80 atoms, 4 steps) to 67 s (79 atoms, spin-polarised, 8 steps) on 16 vCPUs (AMD EPYC), summing to 5.3 min.", "r²SCAN single point, 15 runs (79 atoms, spin-polarised): from 28 s (2×2×2 k-mesh) to 2.9 min (3×3×3 k-mesh) on 16 vCPUs (AMD EPYC), summing to 11 min.", "r²SCAN single point (20 atoms, 108 k-points): 9 s on 4 vCPUs (AMD EPYC).", "Together these used 4.7 vCPU-hours.", "Its runs, timed or not, include those on the perfect crystal, but not any shared ones behind its element's energy."]}}